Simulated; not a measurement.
{"material": "amorphous SiO₂/largely crystalline HfO₂ with an oxide layer of 75% Zr and 25% Pb", "family": "dipole layers between amorphous silica and largely crystalline hafnia", "design": {"dopant": "Zr", "codopant": "Pb", "share": 25}, "added_cations_1e14_per_cm2": {"Pb": 1.81, "Zr": 5.44}, "method": "Learned potentials made this structure. NEP89 quenched the two films, and PET-MAD relaxed them, and then, with every mass set to 25 u, melted the middle of the stack at 5000 K, held it at 3200 K for 4.5 ps, cooled it to 1400 K in 9 ps and then to 100 K, and relaxed it. r²SCAN at 500 eV (PAW, Γ point, dipole correction) then relaxed it for up to 12 steps, towards 0.12 eV/Å. Atoms tagged 0 stayed where the potentials put them, and those tagged 2 moved as one body. The undoped stacks' and crystalline oxides' values were calculated beforehand in the DFT code, with the same PAW files. A threshold shift is the vacuum step of a blank, which is the same stack with a layer of HfO₂, less this stack's.", "check_against_measurements": "This method missed its check: for six elements, differences between mean shifts were 0.32 V off, where 0.25 was allowed and predicting no change gives 0.44. That supports a large change's direction, and not its size. The other quantities are unchecked. No measured shift was compared for Pb. No measured shift was compared for Zr.", "limits": "There is no silicon channel, gate metal or fixed charge, and the layer was put at the interface by hand. The potentials have no explicit long-range electrostatics. PET-MAD's energies favour large dipoles more than r²SCAN's do, so it probably exaggerates differences between layers. The slab's free faces can set its gap. The melt's height is fixed by an assumed volume for each oxide, which the added thickness mostly repeats.", "note": "This is one small glass. Its step scatters from glass to glass by 0.6 to 1.2 V, depending on the layer, so only the mean of many is a prediction. A state's shares are as the DFT code divides it among the atoms, and another division would give other shares.", "zero_of_the_shifts": "The blank only adds HfO₂ to HfO₂, which should shift nothing, yet its vacuum step lies 0.26 ± 0.05 V from that of the stack with no layer, for an unknown cause. So the zero of these shifts is unsure by about that much, and those from the blank were mostly more negative than the measured ones. This layer's mean shift is negative from the blank and positive from the stack with no layer, so the calculation doesn't show which way it moves a threshold.", "threshold_shift_of_all_cells_V": {"mean": -0.246, "standard_error": 0.059, "cells": 128, "mean_from_the_stack_with_no_layer": 0.019}, "r2SCAN": {"vacuum_step_hafnia_less_silica_eV": -1.411, "slab_gap_eV": 3.673, "highest_filled_state_shares": {"O": 0.94, "Si": 0.01, "Hf": 0.02, "Zr": 0.04, "Pb": 0.0}, "lowest_empty_state_shares": {"O": 0.36, "Si": 0.01, "Hf": 0.04, "Zr": 0.01, "Pb": 0.57}, "threshold_shift_V": 0.461, "largest_force_left_eV_per_angstrom": 0.118, "dopants": {"Pb": {"effective_coordination_number": 3.43, "oxygen_bond_angstrom": 2.35, "share_of_its_oxygens_on_Si": 0.38, "share_of_its_oxygens_on_Hf": 0.75}, "Zr": {"effective_coordination_number": 5.47, "oxygen_bond_angstrom": 2.095, "share_of_its_oxygens_on_Si": 0.44, "share_of_its_oxygens_on_Hf": 0.56}}, "Si_O_Si_bridges": 41, "oxygens_on_one_Si": 14, "O_O_bonds": 0}, "structure_from_the_learned_potentials": {"cell_angstrom": [10.5, 10.5, 29.0], "elements": "O O O O Si O O Si O O O Si O O Si O O Si O O O O O O O O O O Si O Si O Si O O Si O Si O O O O Si O Si O O Si O O Si Si Si O O Si O O O O O Si Si O Si Si O Si Si Si O O O O O O O O O O Hf Hf Hf Hf Hf O Hf O O Hf Hf O O O O O O O O Hf O O O Hf Hf O Hf O O Hf Hf O Hf O O Hf O O O O O O Hf O O Hf Hf Hf O O Hf Hf Hf O Hf O O O O O O O O O O O Zr O O Pb Zr O Zr Zr O O O Zr O O Zr O Pb O O O", "tags": "0100001010110000100011001011011001110111011010101010100011111110001101102121212122212111221212222211221212211112222121111221121121112222111112211111111111111111111111", "positions_angstrom": [[1.927, 1.31, 7.579], [0.044, 1.244, 14.393], [3.949, 4.829, 5.808], [0.362, 1.265, 5.458], [1.901, 1.433, 5.946], [4.692, 8.739, 5.324], [3.54, 8.536, 11.895], [2.369, 4.428, 5.938], [1.41, 0.714, 12.262], [0.579, 6.617, 7.382], [0.023, 6.064, 11.94], [5.658, 4.088, 15.188], [9.398, 4.539, 7.159], [5.057, 4.369, 8.009], [8.849, 8.543, 6.004], [2.846, 0.21, 5.432], [1.766, 9.629, 14.183], [0.757, 1.27, 8.696], [10.086, 7.746, 5.283], [2.122, 8.178, 5.803], [7.51, 9.638, 12.624], [7.759, 6.297, 11.946], [7.41, 8.107, 5.371], [7.438, 3.297, 8.384], [5.129, 2.455, 9.627], [5.612, 6.641, 6.618], [4.436, 7.963, 9.382], [2.307, 6.687, 10.564], [5.364, 5.053, 6.578], [9.407, 0.935, 11.498], [2.778, 3.458, 15.097], [6.166, 9.104, 7.442], [8.04, 3.655, 6.907], [1.545, 3.96, 14.178], [0.325, 5.094, 9.505], [8.778, 8.009, 9.233], [9.86, 1.13, 7.891], [0.553, 10.493, 13.566], [4.192, 0.912, 11.641], [0.69, 2.338, 9.969], [2.357, 2.89, 5.385], [8.586, 9.303, 10.232], [6.681, 6.2, 10.739], [6.804, 4.389, 6.097], [0.463, 1.05, 10.973], [1.598, 4.3, 7.394], [8.693, 10.143, 15.775], [5.981, 8.136, 6.134], [10.042, 9.42, 12.797], [1.528, 5.65, 5.183], [5.389, 1.17, 10.586], [9.491, 1.085, 6.304], [6.03, 3.674, 9.104], [8.904, 10.156, 5.852], [3.611, 9.394, 7.63], [0.962, 7.053, 5.865], [2.024, 3.472, 16.561], [10.229, 7.515, 9.801], [7.455, 7.047, 9.533], [0.836, 10.498, 9.758], [6.491, 4.656, 10.301], [8.811, 9.88, 11.736], [3.817, 7.407, 10.766], [8.875, 8.168, 7.578], [4.966, 9.235, 8.521], [0.256, 5.11, 7.897], [5.161, 6.58, 11.255], [0.675, 6.372, 10.463], [3.306, 9.262, 6.031], [9.063, 5.566, 12.592], [5.424, 10.392, 9.556], [8.444, 2.309, 6.084], [2.547, 6.56, 23.754], [4.321, 3.025, 18.247], [2.543, 1.311, 23.757], [4.15, 0.457, 17.778], [6.044, 9.0, 23.813], [7.618, 8.09, 17.826], [4.292, 1.35, 21.803], [2.587, 0.201, 20.164], [9.545, 5.189, 22.283], [4.295, 2.603, 23.387], [0.796, 7.852, 23.385], [9.503, 4.135, 18.225], [7.794, 7.853, 23.385], [9.726, 2.642, 19.64], [0.772, 6.643, 19.736], [2.204, 2.6, 19.476], [7.794, 1.353, 21.802], [0.795, 2.602, 23.386], [9.391, 9.269, 17.581], [2.545, 9.001, 23.817], [9.681, 4.861, 16.272], [0.796, 4.074, 21.997], [0.791, 1.352, 21.801], [2.545, 3.752, 23.815], [9.544, 6.557, 23.755], [7.792, 6.602, 21.8], [6.102, 5.45, 20.076], [4.739, 0.982, 15.872], [6.043, 6.559, 23.755], [9.545, 3.748, 23.808], [4.293, 5.507, 18.179], [2.547, 10.439, 22.288], [0.747, 1.114, 19.672], [6.044, 1.31, 23.757], [6.045, 5.189, 22.284], [4.738, 9.976, 14.414], [2.351, 7.795, 19.28], [7.877, 6.886, 19.662], [4.197, 1.51, 19.632], [7.794, 9.326, 21.997], [6.045, 10.439, 22.287], [9.545, 8.997, 23.808], [6.045, 3.751, 23.812], [7.922, 1.616, 19.734], [4.293, 6.6, 21.798], [6.118, 3.847, 13.662], [4.559, 8.252, 18.054], [9.717, 7.901, 19.289], [7.682, 2.946, 18.01], [4.294, 4.074, 21.998], [4.294, 7.851, 23.385], [7.982, 0.285, 18.211], [0.811, 5.198, 18.316], [7.795, 2.603, 23.386], [6.098, 9.417, 18.404], [8.164, 6.408, 16.122], [4.295, 9.324, 21.998], [9.489, 0.198, 20.269], [2.657, 4.221, 18.4], [4.306, 6.916, 19.61], [9.546, 10.439, 22.285], [0.799, 9.325, 21.998], [2.545, 5.188, 22.285], [7.794, 4.075, 21.996], [5.905, 0.178, 20.01], [6.272, 10.319, 16.492], [7.928, 5.539, 18.123], [6.158, 7.973, 19.945], [2.607, 5.422, 20.179], [9.545, 1.307, 23.758], [0.794, 6.6, 21.8], [0.552, 10.31, 18.1], [6.085, 2.683, 19.924], [6.825, 1.154, 14.413], [10.423, 3.15, 15.256], [6.714, 1.574, 11.424], [9.474, 5.421, 20.152], [0.706, 6.849, 14.729], [7.911, 1.53, 16.292], [7.076, 7.672, 15.074], [7.467, 2.583, 13.001], [6.975, 9.528, 14.563], [4.066, 4.451, 15.155], [9.893, 2.334, 16.995], [9.176, 6.13, 14.125], [6.011, 4.16, 18.483], [3.296, 1.925, 14.786], [6.508, 5.108, 16.082], [3.396, 10.165, 12.933], [9.88, 7.687, 16.386], [2.545, 9.11, 17.434], [8.901, 3.97, 12.482], [8.481, 2.877, 14.859], [5.811, 2.688, 16.119]]}, "structure_after_r2SCAN": {"cell_angstrom": [10.5, 10.5, 29.0], "elements": "O O O O Si O O Si O O O Si O O Si O O Si O O O O O O O O O O Si O Si O Si O O Si O Si O O O O Si O Si O O Si O O Si Si Si O O Si O O O O O Si Si O Si Si O Si Si Si O O O O O O O O O O Hf Hf Hf Hf Hf O Hf O O Hf Hf O O O O O O O O Hf O O O Hf Hf O Hf O O Hf Hf O Hf O O Hf O O O O O O Hf O O Hf Hf Hf O O Hf Hf Hf O Hf O O O O O O O O O O O Zr O O Pb Zr O Zr Zr O O O Zr O O Zr O Pb O O O", "tags": "0100001010110000100011001011011001110111011010101010100011111110001101102121212122212111221212222211221212211112222121111221121121112222111112211111111111111111111111", "positions_angstrom": [[1.927, 1.31, 7.579], [-0.124, 1.007, 14.359], [3.949, 4.829, 5.808], [0.362, 1.265, 5.458], [1.901, 1.433, 5.946], [4.692, 8.739, 5.324], [3.577, 8.6, 11.877], [2.369, 4.428, 5.938], [1.393, 0.677, 12.278], [0.579, 6.617, 7.382], [0.115, 6.055, 11.886], [5.856, 3.741, 14.782], [9.398, 4.539, 7.159], [5.057, 4.369, 8.009], [8.849, 8.543, 6.004], [2.846, 0.21, 5.432], [1.747, 9.49, 14.109], [0.757, 1.27, 8.696], [10.086, 7.746, 5.283], [2.122, 8.178, 5.803], [7.5, 9.223, 12.38], [7.865, 6.138, 11.927], [7.41, 8.107, 5.371], [7.438, 3.297, 8.384], [5.155, 2.477, 9.673], [5.612, 6.641, 6.618], [4.494, 7.942, 9.373], [2.376, 6.713, 10.548], [5.364, 5.053, 6.578], [9.411, 0.856, 11.526], [2.938, 3.077, 14.719], [6.166, 9.104, 7.442], [8.04, 3.655, 6.907], [1.695, 3.478, 13.78], [0.367, 5.099, 9.497], [8.822, 8.008, 9.208], [9.86, 1.13, 7.891], [0.522, 10.343, 13.499], [4.26, 0.936, 11.667], [0.668, 2.319, 9.985], [2.357, 2.89, 5.385], [8.672, 9.378, 10.07], [6.737, 6.204, 10.765], [6.804, 4.389, 6.097], [0.474, 1.017, 10.975], [1.598, 4.3, 7.394], [8.892, 9.613, 15.614], [5.981, 8.136, 6.134], [10.066, 9.274, 12.656], [1.528, 5.65, 5.183], [5.426, 1.152, 10.567], [9.491, 1.085, 6.304], [6.032, 3.686, 9.105], [8.904, 10.156, 5.852], [3.611, 9.394, 7.63], [0.962, 7.053, 5.865], [2.205, 3.191, 16.189], [10.275, 7.522, 9.785], [7.512, 7.07, 9.579], [0.861, 10.489, 9.75], [6.474, 4.699, 10.264], [8.802, 9.757, 11.636], [3.888, 7.447, 10.786], [8.875, 8.168, 7.578], [4.966, 9.235, 8.521], [0.256, 5.11, 7.897], [5.248, 6.656, 11.314], [0.757, 6.392, 10.417], [3.306, 9.262, 6.031], [9.193, 5.374, 12.451], [5.371, 10.408, 9.522], [8.444, 2.309, 6.084], [2.695, 5.952, 23.47], [4.464, 2.211, 17.692], [2.691, 0.703, 23.473], [4.293, -0.332, 17.661], [6.193, 8.392, 23.529], [7.777, 7.532, 17.561], [4.44, 0.742, 21.519], [2.719, -0.399, 19.913], [9.694, 4.581, 21.999], [4.443, 1.996, 23.103], [0.944, 7.244, 23.101], [9.604, 3.623, 18.025], [7.942, 7.245, 23.101], [9.864, 2.038, 19.378], [0.949, 6.049, 19.468], [2.432, 1.991, 19.197], [7.942, 0.745, 21.518], [0.943, 1.994, 23.102], [9.574, 8.768, 17.422], [2.694, 8.393, 23.533], [9.859, 4.578, 16.217], [0.945, 3.466, 21.713], [0.939, 0.744, 21.517], [2.694, 3.144, 23.531], [9.692, 5.949, 23.471], [7.94, 5.995, 21.516], [6.21, 4.857, 19.79], [4.821, 0.776, 15.979], [6.191, 5.952, 23.471], [9.693, 3.14, 23.524], [4.459, 4.797, 17.892], [2.696, 9.831, 22.004], [0.894, 0.546, 19.403], [6.193, 0.703, 23.473], [6.193, 4.581, 22.0], [4.896, 9.832, 14.343], [2.535, 7.18, 18.983], [7.993, 6.31, 19.394], [4.315, 0.87, 19.375], [7.943, 8.718, 21.713], [6.193, 9.832, 22.003], [9.694, 8.389, 23.524], [6.194, 3.143, 23.528], [8.056, 1.019, 19.444], [4.441, 5.993, 21.514], [6.363, 3.508, 13.281], [4.783, 7.556, 17.705], [9.878, 7.281, 19.029], [7.856, 2.348, 17.732], [4.443, 3.466, 21.714], [4.443, 7.243, 23.101], [8.144, -0.308, 17.987], [0.994, 4.53, 18.158], [7.944, 1.996, 23.102], [6.227, 8.861, 18.089], [8.276, 6.034, 15.901], [4.443, 8.716, 21.714], [9.67, -0.428, 19.967], [2.808, 3.606, 18.104], [4.503, 6.273, 19.314], [9.695, 9.831, 22.001], [0.947, 8.717, 21.714], [2.694, 4.581, 22.001], [7.943, 3.468, 21.712], [6.07, -0.414, 19.739], [6.448, 10.167, 16.276], [7.94, 4.95, 17.88], [6.294, 7.417, 19.668], [2.811, 4.821, 19.895], [9.693, 0.699, 23.474], [0.942, 5.992, 21.516], [0.786, 9.791, 17.8], [6.152, 2.116, 19.58], [7.543, 0.739, 14.038], [10.571, 3.094, 15.035], [6.848, 1.36, 11.275], [9.6, 4.837, 19.876], [0.819, 6.952, 14.325], [8.383, 1.091, 15.9], [7.273, 7.391, 14.862], [7.848, 2.328, 12.746], [7.018, 9.228, 14.356], [4.241, 4.035, 14.703], [10.178, 2.033, 16.731], [9.359, 5.738, 14.029], [6.172, 3.539, 18.137], [3.434, 1.5, 14.58], [6.63, 4.824, 15.674], [3.468, 10.232, 12.986], [10.102, 7.288, 16.166], [2.725, 8.44, 17.123], [9.174, 3.795, 12.18], [8.634, 2.82, 14.684], [6.042, 2.354, 15.699]]}, "run_times": ["melt and quench of 2 cells with the learned potential PET-MAD, 64 runs (166 atoms): 2,293 to 5,320 s each on 4 vCPUs (AMD EPYC, Intel Xeon).", "r²SCAN relaxation, 128 runs (166 atoms): 128 to 1,080 s each on 16 vCPUs (AMD EPYC, Intel Xeon).", "HSE06 single point, 4 runs (166 atoms): 468 to 737 s each on 16 vCPUs (AMD EPYC, Intel Xeon)."]}